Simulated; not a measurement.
{"formula": "Hf3MnRh2", "space_group": "P4/mmm", "property": "magnetic ground state among collinear orders", "method": {"name": "r²SCAN", "program": "dft", "known_error": "On metals of V to Ni other than oxides and halides in our tests, it told rightly whether a magnet has a net moment or is an antiferromagnet in 82 of 96, made strong magnets' net moments 14% too large on average, and gave moments to 13 of 22 that have no magnetic order. Its competing phases and elements may have used any of our builds. Put on one zero, their energies agreed within 0.13 meV per atom in nine of ten, but about one magnetic run in fifty ended in another state."}, "notes": ["The values leave out spin–orbit coupling."], "structure": {"cell": {"a": 3.237, "c": 9.527}, "sites": [["Hf", "1a", 0, 0, 0], ["Hf", "2g", 0, 0, 0.3417], ["Mn", "1d", 0.5, 0.5, 0.5], ["Rh", "2h", 0.5, 0.5, 0.1643]], "relaxed_in": "r²SCAN", "starting_structure": "a calculated one from the Alexandria database"}, "values": {"magnetic_order": "none", "kind_of_order_is_decided_in_this_method": true, "net_moment_μB_per_formula_unit": 0.0}, "ground_state": {"method": "r²SCAN", "program": "dft", "energy_above_hull_meV_per_atom": 29}, "notes_on_the_results": {"notes": ["This is the lowest state found from 11 collinear starts. With the two compared states relaxed and with the full k-points, this state lies 161 meV per Mn below parallel spins."]}}